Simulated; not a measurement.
{"formula": "Sc3Co8Cu", "space_group": "R3m", "property": "Bader charges", "method": {"name": "r²SCAN, with Bader's analysis of the density", "program": "our DFT code", "known_error": "In our tests on over 100 crystals, our DFT code's and VASP's mean charges of an element differed by 0.01 e in the median, and by about 0.3 e at most, in perchlorates, where our DFT code's match a calculation with all the electrons."}, "notes": ["Sites are numbered by element in the order of the structure's list, and are given only where an element's atoms differ by 0.05 e or more.", "A Bader charge is not an oxidation state: in a salt it's usually smaller, and in an alloy it also counts how the atoms share the space.", "Our own script averages the atoms' charges, and gives any maximum of the density on a bond between two like atoms of a non-metal or metalloid to those atoms.", "Electrons between the atoms, as in an electride, count as an atom's unless the density has a maximum there.", "The remaining notes are on the crystal's structure and ground state.", "r²SCAN puts the magnetic metals Cr, Fe and Co too low in energy beside many of their compounds, so one that has been made can seem unstable, most of all where that element is among its competing phases.", "r²SCAN can give a metal moments that are too large, or that the real one lacks, and can choose the wrong order."], "structure": {"cell": {"a": 4.834, "c": 23.534}, "sites": [["Sc", "3a", 0, 0, 0], ["Sc", "3a", 0, 0, 0.1296], ["Sc", "3a", 0, 0, 0.5117], ["Co", "3a", 0, 0, 0.3163], ["Co", "3a", 0, 0, 0.8171], ["Co", "9b", 0.1673, 0.8327, 0.399], ["Co", "9b", 0.165, 0.835, 0.9015], ["Cu", "3a", 0, 0, 0.6325]], "relaxed_in": "r²SCAN", "starting_structure": "a calculated one from the Alexandria database"}, "values": {"mean_charges_e": {"Sc": 1.5, "Co": -0.54, "Cu": -0.23}, "charges_of_unlike_sites_e": {"Sc1": 1.54, "Sc2": 1.49, "Sc3": 1.49, "Co1": -0.36, "Co2": -0.7, "Co3": -0.57, "Co4": -0.51}, "mean_basin_volumes_Å3": {"Sc": 10.4, "Co": 14.1, "Cu": 14.2}}, "ground_state": {"method": "r²SCAN", "program": "our DFT code", "energy_above_hull_meV_per_atom": 27, "magnetic_order": "ferromagnetic"}, "run_times": {"this_property": ["Our DFT code, r²SCAN single point with Bader charges (12 atoms, 500 k-points, spin-polarised): 53 s on 16 vCPUs (AMD EPYC)."]}}